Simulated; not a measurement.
{"formula": "Sc3CrO6", "space_group": "R-3", "property": "the electronic and static permittivities, Born charges and optical vibrations at Γ", "method": {"name": "the dielectric response, starting from the crystal as relaxed in LDA", "program": "our DFT code", "run_in": "LDA", "as_run": ["Our DFT code calculated the response to a field and the vibrations at Γ by perturbation theory in LDA, for the relaxed crystal, in its magnetic order and averaged over that order's domains."], "by_quantity": ["birefringence: LDA, of the electrons alone, at long wavelengths; in size", "refractive index: LDA, of the electrons alone, at long wavelengths"], "in_general": "Perturbation theory gives the electronic permittivity and, except in most magnets, the Born charges. Where it can't take the ground state's functional, another stands in. Harmonic vibrations give the ions' part. Against measurements, r²SCAN's electronic permittivity was typically 5% off (HSE06's 2%), at worst 31% high or 66% low, and the top frequency 3%. Across 120 crystals, r²SCAN's static permittivity was typically 4% off below 20, and 21% above. Our DFT code gives the electrons' response and force constants. A repeat uses VASP. Our own scripts take slopes where runs give only forces or Berry phases, impose symmetry and sum rules, find the modes, and apply Gonze and Lee's formulas."}, "notes": ["Our DFT code calculated the response to a field and the vibrations at Γ by perturbation theory in LDA, for the relaxed crystal, in its magnetic order and averaged over that order's domains."], "structure": {"cell": {"a": 8.648, "c": 10.03}, "sites": [["Sc", "18f", 0.0432, 0.2678, 0.2037], ["Cr", "3a", 0, 0, 0], ["Cr", "3b", 0, 0, 0.5], ["O", "18f", 0.0248, 0.208, 0.4009], ["O", "18f", 0.0279, 0.187, 0.8796]], "relaxed_in": "LDA", "starting_structure": "a calculated one from the Alexandria database"}, "values": {"electronic_permittivity": 5.38, "static_permittivity": 14.2, "refractive_index": 2.32, "birefringence": 0.024, "lowest_optical_vibration_at_Γ_in_cm⁻¹": 162, "highest_vibration_at_Γ_without_the_longitudinal_shift_in_cm⁻¹": 698, "highest_vibration_at_Γ_with_the_longitudinal_shift_in_cm⁻¹": 724}, "notes_on_the_results": {"notes": ["Electronic permittivity ε∞, with the ions held: 5.42 in the plane of a and b and 5.31 along c, with a mean of 5.38. Well below the gap and above the vibrations, the mean gives a refractive index of 2.320, and the birefringence is 0.024, with the lower index for a field along c.", "Born charges in e, as means over directions: Sc +3.84, Cr1 +2.86 (principal values +2.51, +2.51 and +3.56), Cr2 +3.02 (principal values +2.19, +3.44 and +3.44), O1 −2.41 (principal values −3.13, −2.12 and −1.97), O2 −2.41 (principal values −3.14, −2.44 and −1.66).", "Static permittivity, with the ions free and the cell held: 14.5 in the plane of a and b and 13.8 along c, with a mean of 14.2. Of the 8.85 that the ions add to the mean, 1.53 comes from the vibration at 437 cm⁻¹ (kinetic energy 61% O, 28% Cr and 11% Sc), 1.20 from that at 318 cm⁻¹ (37% Cr, 33% Sc and 30% O) and 0.96 from that at 409 cm⁻¹ (81% O and 14% Sc). The lowest vibration that adds 0.1 or more is at 243 cm⁻¹ (64% Sc, 18% O and 18% Cr), and adds 0.11. The polar vibrations' mean frequency, weighted by what each adds and taken over inverse squares, is 394 cm⁻¹.", "Optical vibrations at Γ, without the longitudinal shift, run from 162 to 698 cm⁻¹, and number 57. The lowest one's kinetic energy is 57% Sc, 31% O and 12% Cr, and the highest one's 98% O. With the field that a long polar wave brings, the highest frequency in any direction is 724 cm⁻¹, and that vibration's kinetic energy is 73% O and 19% Sc."]}, "run_times": {"this_calculation": ["Our DFT code, LDA DFPT Γ-point phonons, permittivity and Born charges with their ground state (40 atoms, 50 k-points, 144-point k-mesh for the field's response in a reduced basis, spin-polarised): 67 min on 32 vCPUs (AMD EPYC)."]}}